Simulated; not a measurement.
{"formula": "LaMn4P12", "space_group": "Im-3", "property": "Bader charges", "method": {"name": "r²SCAN, with Bader's analysis of the density", "program": "our DFT code", "known_error": "In our tests on over 100 crystals, our DFT code's and VASP's mean charges of an element differed by 0.01 e in the median, and by about 0.3 e at most, in perchlorates, where our DFT code's match a calculation with all the electrons."}, "notes": ["A Bader charge is not an oxidation state: in a salt it's usually smaller, and in an alloy it also counts how the atoms share the space.", "Our own script averages the atoms' charges, and gives any maximum of the density on a bond between two like atoms of a non-metal or metalloid to those atoms.", "Electrons between the atoms, as in an electride, count as an atom's unless the density has a maximum there.", "The remaining notes are on the crystal's structure and ground state.", "r²SCAN can give a metal moments that are too large, or that the real one lacks, and can choose the wrong order."], "structure": {"cell": {"a": 7.973}, "sites": [["La", "2a", 0, 0, 0], ["Mn", "8c", 0.25, 0.25, 0.25], ["P", "24g", 0, 0.146, 0.3547]], "relaxed_in": "r²SCAN", "starting_structure": "a calculated one from the Alexandria database"}, "values": {"mean_charges_e": {"La": 1.63, "Mn": 0.67, "P": -0.36}, "mean_basin_volumes_Å3": {"La": 18.6, "Mn": 10.1, "P": 16.2}}, "ground_state": {"method": "r²SCAN", "program": "our DFT code", "energy_above_hull_meV_per_atom": 63, "magnetic_order": "ferromagnetic"}, "run_times": {"this_property": ["Our DFT code, r²SCAN single point with Bader charges (17 atoms, 7×7×7 k-mesh, spin-polarised): 24 s on 16 vCPUs (AMD EPYC)."]}}